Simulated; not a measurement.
{"formula": "LaAcPa2O8", "space_group": "I-4m2", "property": "Bader charges", "method": {"name": "r²SCAN, with Bader's analysis of the density", "program": "our DFT code", "known_error": "In our tests on over 100 crystals, our DFT code's and VASP's mean charges of an element differed by 0.01 e in the median, and by about 0.3 e at most, in perchlorates, where our DFT code's match a calculation with all the electrons."}, "notes": ["A Bader charge is not an oxidation state: in a salt it's usually smaller, and in an alloy it also counts how the atoms share the space.", "Our own script averages the atoms' charges, and gives any maximum of the density on a bond between two like atoms of a non-metal or metalloid to those atoms.", "The values leave out spin–orbit coupling.", "The remaining notes are on the crystal's structure and ground state.", "Few compounds of Pa have been made, so a missing competing phase is likelier than usual.", "Where empty 5f levels set the gap, that in r²SCAN can be far narrower than a hybrid functional's, and we haven't tested it against measurement.", "With spin–orbit coupling a gap in r²SCAN is usually too narrow, so it needn't be nearer the real one than the gap without."], "values": {"mean_charges_e": {"La": 2.17, "Ac": 2.28, "Pa": 2.97, "O": -1.3}, "mean_basin_volumes_Å3": {"La": 17.5, "Ac": 19.8, "Pa": 15.5, "O": 13.1}}, "structure": {"cell": {"a": 5.622, "c": 10.935}, "sites": [["La", "2a", 0, 0, 0], ["Ac", "2c", 0, 0.5, 0.25], ["Pa", "2b", 0, 0, 0.5], ["Pa", "2d", 0, 0.5, 0.75], ["O", "16j", 0.2221, 0.2531, 0.6236]], "relaxed_in": "r²SCAN", "starting_structure": "a calculated one from the Alexandria database"}, "ground_state": {"method": "r²SCAN", "program": "our DFT code", "energy_above_hull_meV_per_atom": 50, "magnetic_order": "none"}, "run_times": {"this_property": ["Our DFT code, r²SCAN single point with Bader charges (12 atoms, 245 k-points): 56 s on 4 vCPUs (Intel Xeon)."]}}